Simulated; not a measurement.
{"formula": "K2NaAsCl6", "space_group": "R-3", "property": "spin–orbit splittings at the band edges", "method": {"name": "r²SCAN with spin–orbit coupling", "program": "dft", "known_error": "In our tests on 11 semiconductors with no atom heavier than tellurium, r²SCAN's split-off energies were typically 5% under the measured ones (in Carrier and Wei, arXiv:cond-mat/0403409), while its gaps are usually too narrow, and its spin splittings have had only one test against measurement (Sakano et al., arXiv:1205.3005)."}, "notes": ["The bands, and so the gap, were made self-consistent with spin–orbit coupling, with no atom moved.", "The crystal has an inversion, which with time reversal keeps every level twofold, so no band's spins are split.", "Coordinates of k are in the reciprocal axes of the conventional cell.", "The remaining notes are on the crystal's structure and ground state.", "The gap of a halide in r²SCAN+rVV10 is typically 25 to 35% too narrow, by our tests."], "values": {"r²SCAN_gap_without_the_coupling_eV": 3.58, "r²SCAN_gap_with_the_coupling_eV": 3.55, "valence_top_at": "near k = (0.17, 0, 1.5)", "conduction_bottom_at": "zone-boundary point k = (0.5, 0, 0.5)", "valence_spin_splitting_meV": 0, "valence_spin_splitting_coefficient_α_eV_Å": 0, "conduction_spin_splitting_meV": 0, "conduction_spin_splitting_coefficient_α_eV_Å": 0}, "structure": {"cell": {"a": 7.314, "c": 17.018}, "sites": [["K", "6c", 0, 0, 0.2536], ["Na", "3a", 0, 0, 0], ["As", "3b", 0, 0, 0.5], ["Cl", "18f", 0.0211, 0.4359, 0.2497]], "relaxed_in": "r²SCAN+rVV10", "starting_structure": "a calculated one from the Alexandria database"}, "ground_state": {"method": "r²SCAN+rVV10", "program": "dft", "energy_above_hull_meV_per_atom": 22, "magnetic_order": "none"}, "notes_on_the_results": {"notes": ["Without the coupling, neither edge is a threefold level that lies clear of the other bands, so no split-off energy is given."]}, "run_times": {"this_property": ["r²SCAN single point, 2 runs (10 atoms): 9 s (50 k-points) and 14 s (162 k-points) on 4 vCPUs (Intel Xeon).", "r²SCAN single point with band energies, 2 runs (10 atoms, 50 k-points): 13 s (bands at 40 k-points) and 13 s (bands at 26 k-points) on 4 vCPUs (Intel Xeon).", "r²SCAN+SOC single point with band energies (10 atoms, 50 k-points, with a search for the band edges over many further k-points): 13 s on 16 vCPUs (Intel Xeon).", "Together these used 6.7 vCPU-minutes."]}}